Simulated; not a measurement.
{"formula": "Hf2TiO6", "space_group": "P4_2/mnm", "property": "phonon spectrum", "method": {"name": "harmonic phonons by finite displacements in r²SCAN", "program": "The DFT code for the forces and phonopy 4.13 for the interpolation, with our own scripts for the force constants and sums", "known_error": "In our tests of r²SCAN on insulators without moments, the highest optical frequency at Γ, without any longitudinal shift, was typically 1.3% from the measured one (91 crystals) and the entropy at 298 K 1.2% (62), with nine in ten within about 6 and 4%, but one soft polar mode was 30% too low."}, "notes": ["The force constants are from frozen waves at 8 distinct wavevectors, on a superlattice that is at least 13 Å across.", "The LO–TO splitting is from Born charges and ε∞ found by perturbation theory with r²SCAN.", "The sums over the modes are given whether or not the crystal survives to each temperature, and leave out anharmonicity and thermal expansion.", "An instability between the calculated wavevectors could be missed, as could a weak one to a uniform strain.", "The Debye temperature is that of a Debye spectrum with the same mean frequency, and can lie far from the usual one, which rests on the sound waves.", "The dispersion's lines are in the reciprocal axes of the conventional cell, and run from Γ up to the wave that doubles the primitive cell. A point with * is interpolated, which is least sure for the lowest branches, and can make a real mode imaginary. At ζ = 0 the longitudinal modes have their shift for that direction.", "The values leave out spin–orbit coupling.", "The remaining notes are on the crystal's structure and ground state.", "In a wide-gap oxide of Ti, V, Nb, Ta, Mo or W, the gap in r²SCAN is typically 0 to 15% below the measured edge of absorption, by our tests."], "values": {"has_imaginary_modes": false, "highest_frequency_cm-1": 806, "optical_frequencies_at_gamma_cm-1": [69, 69, 75, 75, 95, 132, 165, 165, 183, 183, 201, 215, 215, 220, 231, 262, 262, 277, 277, 281, 281, 303, 303, 329, 333, 349, 373, 384, 384, 411, 414, 417, 417, 454, 454, 456, 456, 495, 504, 504, 509, 509, 524, 544, 621, 632, 666, 714, 737, 745, 806], "frequencies_at_zone_boundary_cm-1": {"Z": [50, 50, 54, 54, 90, 90, 126, 126, 151, 151, 155, 155, 173, 173, 200, 200, 239, 239, 266, 266, 282, 282, 284, 284, 312, 312, 342, 342, 398, 398, 400, 400, 415, 415, 438, 438, 449, 449, 467, 467, 502, 502, 509, 509, 542, 542, 622, 622, 689, 689, 717, 717, 787, 787], "M": [52, 52, 55, 55, 80, 80, 82, 82, 157, 157, 200, 200, 222, 222, 234, 234, 251, 251, 253, 253, 267, 267, 308, 308, 308, 308, 329, 329, 339, 339, 364, 364, 395, 395, 451, 451, 455, 455, 458, 458, 475, 475, 486, 486, 509, 509, 524, 524, 707, 707, 737, 737, 781, 781], "A": [52, 52, 54, 54, 88, 88, 139, 139, 170, 170, 180, 180, 204, 204, 214, 214, 232, 232, 250, 250, 271, 271, 307, 307, 317, 317, 352, 352, 356, 356, 387, 387, 411, 411, 417, 417, 427, 427, 471, 471, 482, 482, 490, 490, 500, 500, 525, 525, 699, 699, 751, 751, 774, 774], "X": [82, 82, 100, 100, 111, 111, 116, 116, 124, 124, 167, 167, 213, 213, 227, 227, 231, 231, 268, 268, 287, 287, 303, 303, 311, 311, 330, 330, 349, 349, 378, 378, 416, 416, 428, 428, 471, 471, 483, 483, 504, 504, 520, 520, 568, 568, 586, 586, 701, 701, 705, 705, 780, 780], "R": [83, 83, 102, 102, 109, 109, 113, 113, 134, 134, 188, 188, 194, 194, 213, 213, 229, 229, 251, 251, 288, 288, 297, 297, 325, 325, 337, 337, 354, 354, 395, 395, 419, 419, 430, 430, 458, 458, 480, 480, 502, 502, 523, 523, 567, 567, 589, 589, 675, 675, 749, 749, 758, 758]}, "dispersion_cm-1": {"(ζ, 0, 0)": {"ζ = 0": [0, 0, 0, 69, 69, 75, 76, 95, 132, 165, 165, 183, 201, 215, 215, 220, 231, 243, 262, 277, 277, 281, 281, 301, 303, 329, 333, 349, 367, 373, 384, 393, 411, 414, 417, 417, 454, 456, 456, 495, 501, 504, 504, 509, 524, 544, 621, 632, 666, 714, 737, 745, 753, 806], "ζ = 1/4*": [56, 76, 81, 83, 92, 92, 95, 106, 143, 147, 153, 186, 188, 201, 212, 215, 257, 261, 267, 272, 275, 277, 282, 295, 300, 313, 334, 353, 354, 382, 387, 393, 395, 402, 422, 424, 465, 465, 471, 488, 504, 504, 508, 514, 538, 545, 606, 626, 675, 697, 727, 734, 753, 803], "ζ = 1/2": [82, 82, 100, 100, 111, 111, 116, 116, 124, 124, 167, 167, 213, 213, 227, 227, 231, 231, 268, 268, 287, 287, 303, 303, 311, 311, 330, 330, 349, 349, 378, 378, 416, 416, 428, 428, 471, 471, 483, 483, 504, 504, 520, 520, 568, 568, 586, 586, 701, 701, 705, 705, 780, 780]}, "(ζ, ζ, 0)": {"ζ = 0": [0, 0, 0, 69, 69, 75, 76, 95, 132, 165, 165, 183, 201, 215, 215, 220, 231, 243, 262, 277, 277, 281, 281, 301, 303, 329, 333, 349, 367, 373, 384, 393, 411, 414, 417, 417, 454, 456, 456, 495, 501, 504, 504, 509, 524, 544, 621, 632, 666, 714, 737, 745, 753, 806], "ζ = 1/4": [44, 61, 67, 77, 89, 103, 110, 117, 126, 163, 171, 172, 196, 214, 214, 228, 246, 258, 261, 268, 271, 278, 284, 301, 302, 308, 340, 352, 362, 374, 375, 377, 393, 397, 419, 438, 457, 468, 469, 481, 492, 499, 506, 516, 526, 527, 586, 601, 687, 701, 718, 737, 766, 795], "ζ = 1/2": [52, 52, 55, 55, 80, 80, 82, 82, 157, 157, 200, 200, 222, 222, 234, 234, 251, 251, 253, 253, 267, 267, 308, 308, 308, 308, 329, 329, 339, 339, 364, 364, 395, 395, 451, 451, 455, 455, 458, 458, 475, 475, 486, 486, 509, 509, 524, 524, 707, 707, 737, 737, 781, 781]}, "(0, 0, ζ)": {"ζ = 0": [0, 0, 0, 69, 69, 75, 75, 95, 132, 165, 165, 183, 183, 201, 215, 215, 220, 262, 262, 277, 277, 281, 281, 303, 303, 329, 333, 338, 373, 384, 384, 411, 414, 417, 417, 454, 454, 456, 456, 495, 504, 504, 509, 509, 523, 544, 621, 632, 666, 714, 716, 737, 745, 806], "ζ = 1/4*": [31, 31, 63, 63, 69, 83, 83, 114, 137, 160, 160, 175, 190, 190, 195, 204, 245, 255, 255, 266, 266, 285, 285, 308, 308, 315, 335, 341, 384, 390, 390, 410, 418, 418, 422, 444, 444, 464, 464, 478, 503, 503, 509, 509, 533, 544, 620, 627, 673, 709, 715, 722, 766, 801], "ζ = 1/2": [50, 50, 54, 54, 90, 90, 126, 126, 151, 151, 155, 155, 173, 173, 200, 200, 239, 239, 266, 266, 282, 282, 284, 284, 312, 312, 342, 342, 398, 398, 400, 400, 415, 415, 438, 438, 449, 449, 467, 467, 502, 502, 509, 509, 542, 542, 622, 622, 689, 689, 717, 717, 787, 787]}}, "density_of_states": {"bin_width_cm-1": 50, "percent_of_modes": [0, 10, 7, 7, 9, 11, 7, 9, 7, 9, 9, 2, 1, 3, 5, 4, 0]}, "mean_frequency_cm-1": 358, "mean_frequency_by_element_cm-1": {"Hf": 149, "Ti": 291, "O": 439}, "debye_temperature_of_the_mean_frequency_K": 687, "widest_gap_cm-1": 34, "branch_groups": [{"branches": 48, "range_cm-1": [0, 632], "kinetic_energy_percent": {"O": 63, "Hf": 25, "Ti": 12}}, {"branches": 6, "range_cm-1": [666, 806], "kinetic_energy_percent": {"O": 96}}], "zero_point_energy_meV_per_atom": 66.6, "vibrational_free_energy_meV_per_atom": {"50 K": 66, "100 K": 65, "200 K": 56, "298 K": 39, "600 K": -47, "1000 K": -217}, "vibrational_entropy_J_per_K_mol_atoms": {"50 K": 1.4, "100 K": 4.8, "200 K": 12.6, "298 K": 19.4, "600 K": 34.4, "1000 K": 46.5}, "isochoric_heat_capacity_J_per_K_mol_atoms": {"50 K": 2.9, "100 K": 7.6, "200 K": 15.1, "298 K": 19.1, "600 K": 23.1, "1000 K": 24.2}, "isochoric_specific_heat_at_298_K_J_per_g_K": 0.343, "mean_on_site_force_constant_N_per_m": {"Hf": 338, "Ti": 287, "O": 209}, "rms_displacement_along_one_axis_at_298_K_Å": {"Hf": 0.064, "Ti": 0.071, "O": 0.074}, "rms_displacement_along_one_axis_at_0_K_Å": {"Hf": 0.029, "Ti": 0.04, "O": 0.054}, "rms_displacement_by_axis_at_298_K_Å": {"Hf": {"c": 0.055, "perpendicular to c": 0.069}, "Ti": {"c": 0.06, "perpendicular to c": 0.075}, "O": {"c": 0.067, "perpendicular to c": 0.077}}}, "structure": {"cell": {"a": 4.756, "c": 9.4}, "sites": [["Hf", "4e", 0, 0, 0.3329], ["Ti", "2a", 0, 0, 0], ["O", "4f", 0.2956, 0.2956, 0], ["O", "8j", 0.3089, 0.3089, 0.3411]], "relaxed_in": "r²SCAN", "starting_structure": "a calculated one from the Alexandria database"}, "ground_state": {"method": "r²SCAN", "program": "dft", "energy_above_hull_meV_per_atom": 50, "magnetic_order": "none"}, "notes_on_the_results": {"notes": ["The optical frequencies at Γ are without the shift of the longitudinal modes, which takes none above the highest.", "The zone's boundary is listed only where a wave doubles the cell. The softest mode there has 82% of its kinetic energy on Hf and 11% on Ti, and moves the atoms mostly perpendicular to c."]}, "run_times": {"this_property": ["r²SCAN single point, 11 runs (18 atoms, 64 k-points): 16 to 48 s each on 4 vCPUs (AMD EPYC), summing to 7.0 min.", "r²SCAN single point, 49 runs: from 20 s (36 atoms, 32 k-points) to 54 s (72 atoms, 16 k-points) on 16 vCPUs (AMD EPYC), summing to 27 min.", "r²SCAN DFPT permittivity and Born charges with their ground state (18 atoms, 75 k-points, further k-points of its own for the field's response): 22 s on 4 vCPUs (AMD EPYC 9R45).", "phonopy, phonon spectrum and thermal properties from given force constants (18 atoms): 4 s on 4 vCPUs (Intel Xeon).", "phonopy, phonon density of states from given force constants (18 atoms): 2 s on 4 vCPUs (Intel Xeon).", "phonopy, phonon dispersion from given force constants (18 atoms): 2 s on 4 vCPUs (Intel Xeon).", "Together these used 7.8 vCPU-hours."]}}